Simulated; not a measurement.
{"series": "The step along [010] between (100) terraces, on the (701) faces of bcc crystals", "what_changes": "the crystal", "about": "These values are gathered from the members' own records, and the series may have further members that aren't given here. A pair of members is compared in the methods that have both. The methods disagree on it if two put it in opposite orders, each by more than any stated margin, and it's otherwise too close to tell if one is within that margin. Signs are counted likewise. A percentage is null where the mean size is within the margin. Agreement between methods doesn't show that they're right.", "quantities": [{"quantity": "the step's energy, in meV/Å", "methods_and_checks": ["Single points in VASP on PBEsol's structures, each stretched to the method's own bulk lattice, at 0 K and with no reconstruction. The slabs are about 18 Å thick, with 0.3 eV of smearing. The method missed our check against 13 measured step energies: r²SCAN+rVV10 was within 20% on Cu, Ag, Pt and Pb, but far off on TiN(111) and Nb(110). Its dipoles were 28% and 76% under two measured ones."], "members": [{"member": "Mo", "note": "A numerical check moves PBEsol's 44 meV by 14 meV, so the values may be off by about as much. The thinner slab moves PBEsol's dipole of 0.021 debye by 0.007, so the dipoles are only rough.", "r²SCAN+rVV10": 5.0, "PBEsol": 14.2, "RPBE": 5.5, "LDA": 16.5}, {"member": "W", "note": "A numerical check moves PBEsol's -51 meV by 24 meV, so the values may be off by about as much. The thinner slab moves PBEsol's dipole of 0.029 debye by 0.016, so the dipoles are only rough. The energy is negative in r²SCAN+rVV10, PBEsol, RPBE and LDA, by which the unreconstructed terrace may be unstable against forming steps.", "r²SCAN+rVV10": -35.2, "PBEsol": -16.3, "RPBE": -29.1, "LDA": -11.5}], "agreement": {"margin": 3.0, "all methods": {"on_each_member's_sign": {"agree": 2, "disagree": 0}, "on_each_pair's_order": {"agree": 1, "disagree": 0}}, "PBEsol against r²SCAN+rVV10": {"on_each_member's_sign": {"agree": 2, "disagree": 0}, "on_each_pair's_order": {"agree": 1, "disagree": 0}, "mean_difference": 14.1, "mean_absolute_difference_as_percent_of_the_mean_size": 69.9, "mean_absolute_difference_in_changes_between_members_as_percent_of_their_mean_size": 24.1}, "RPBE against r²SCAN+rVV10": {"on_each_member's_sign": {"agree": 2, "disagree": 0}, "on_each_pair's_order": {"agree": 1, "disagree": 0}, "mean_difference": 3.3, "mean_absolute_difference_as_percent_of_the_mean_size": 16.4, "mean_absolute_difference_in_changes_between_members_as_percent_of_their_mean_size": 13.9}, "LDA against r²SCAN+rVV10": {"on_each_member's_sign": {"agree": 2, "disagree": 0}, "on_each_pair's_order": {"agree": 1, "disagree": 0}, "mean_difference": 17.6, "mean_absolute_difference_as_percent_of_the_mean_size": 87.6, "mean_absolute_difference_in_changes_between_members_as_percent_of_their_mean_size": 30.3}}}, {"quantity": "the step's dipole, in debye for each period", "methods_and_checks": ["Single points in VASP on PBEsol's structures, each stretched to the method's own bulk lattice, at 0 K and with no reconstruction. The slabs are about 18 Å thick, with 0.3 eV of smearing. The method missed our check against 13 measured step energies: r²SCAN+rVV10 was within 20% on Cu, Ag, Pt and Pb, but far off on TiN(111) and Nb(110). Its dipoles were 28% and 76% under two measured ones."], "members": [{"member": "Mo", "note": "A numerical check moves PBEsol's 44 meV by 14 meV, so the values may be off by about as much. The thinner slab moves PBEsol's dipole of 0.021 debye by 0.007, so the dipoles are only rough.", "r²SCAN+rVV10": 0.005, "PBEsol": 0.021, "RPBE": 0.002, "LDA": 0.026}, {"member": "W", "note": "A numerical check moves PBEsol's -51 meV by 24 meV, so the values may be off by about as much. The thinner slab moves PBEsol's dipole of 0.029 debye by 0.016, so the dipoles are only rough. The energy is negative in r²SCAN+rVV10, PBEsol, RPBE and LDA, by which the unreconstructed terrace may be unstable against forming steps.", "r²SCAN+rVV10": 0.031, "PBEsol": 0.029, "RPBE": 0.021, "LDA": 0.026}], "agreement": {"margin": 0.02, "all methods": {"on_each_member's_sign": {"agree": 1, "disagree": 0, "too_close_to_tell": 1}, "on_each_pair's_order": {"agree": 0, "disagree": 0, "too_close_to_tell": 1}}, "PBEsol against r²SCAN+rVV10": {"on_each_member's_sign": {"agree": 1, "disagree": 0, "too_close_to_tell": 1}, "on_each_pair's_order": {"agree": 0, "disagree": 0, "too_close_to_tell": 1}, "mean_difference": 0.007, "mean_absolute_difference_as_percent_of_the_mean_size": null, "mean_absolute_difference_in_changes_between_members_as_percent_of_their_mean_size": 69.2}, "RPBE against r²SCAN+rVV10": {"on_each_member's_sign": {"agree": 1, "disagree": 0, "too_close_to_tell": 1}, "on_each_pair's_order": {"agree": 0, "disagree": 0, "too_close_to_tell": 1}, "mean_difference": -0.0065, "mean_absolute_difference_as_percent_of_the_mean_size": null, "mean_absolute_difference_in_changes_between_members_as_percent_of_their_mean_size": 26.9}, "LDA against r²SCAN+rVV10": {"on_each_member's_sign": {"agree": 1, "disagree": 0, "too_close_to_tell": 1}, "on_each_pair's_order": {"agree": 0, "disagree": 0, "too_close_to_tell": 1}, "mean_difference": 0.008, "mean_absolute_difference_as_percent_of_the_mean_size": null, "mean_absolute_difference_in_changes_between_members_as_percent_of_their_mean_size": 100.0}}}]}